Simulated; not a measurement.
{"formula": "NpCl5", "space_group": "I4/m", "property": "electric field gradients and quadrupole couplings", "method": {"name": "r²SCAN+rVV10", "program": "dft", "known_error": "In our tests on 74 crystals, none a known magnet or with a U, 83 quadrupole couplings lay typically 10% from the measured ones, but small ones can be far off, and in four salts with nearly degenerate d orbitals Fe's Mössbauer splittings were mostly 1.6 to 3 times too large."}, "notes": ["The gradients are for atoms at rest. Vzz is the tensor's principal value of largest size. A coupling is the size of eQVzz/h, for the isotope's tabulated quadrupole moment Q (Stone, IAEA, INDC(NDS)-0833, 2021). A site's number counts its element's sites in the structure's order.", "Spin–orbit coupling is left out, which can move the gradients at and beside Np. In our tests it moved some heavy elements' by next to nothing, and Bi's in Bi₂Se₃ by over half.", "The gradients are those of the magnetic state, whose order, uneven filling of the orbitals or slight distortion can give a site a gradient or an asymmetry that the structure's symmetry forbids. Where it makes a site's atoms differ, the largest is given. An NQR line leaves out the hyperfine field of that order, which would split it.", "The remaining notes are on the crystal's structure and ground state.", "A partly filled 5f shell has several states in r²SCAN, and a calculation can end in one that is up to 0.1 eV per atom above the lowest, with another gap and another ranking of the magnetic orders.", "The ground state's moments on neptunium are the spins alone, without the orbital moments that spin–orbit coupling brings. The real moments on neptunium, and their order, may be quite different, or they may vanish.", "r²SCAN puts the filled 5f levels of neptunium too high and the empty ones too low, so the real gap may be much wider than r²SCAN's, as it was by 1.5 to 2 eV in our tests of three dioxides.", "r²SCAN+rVV10 can choose the wrong magnetic order, or give one to a crystal that really has none."], "caution": "The crystal's structure or ground state is in some doubt; see the notes after the results.", "values": {"sites": {"Np": {"Vzz_1e21_V_per_m2": null}, "Cl1": {"Vzz_1e21_V_per_m2": 9.82, "asymmetry": 0.31, "Vzz_axis": "along c (towards a neighbouring Np)", "isotope": "35Cl", "quadrupole_coupling_size_MHz": 19.4, "highest_NQR_line_MHz": 9.85}, "Cl2": {"Vzz_1e21_V_per_m2": 6.48, "asymmetry": 0.48, "Vzz_axis": "at right angles to c (towards a neighbouring Np)", "isotope": "35Cl", "quadrupole_coupling_size_MHz": 12.8, "highest_NQR_line_MHz": 6.65}}}, "structure": {"cell": {"a": 8.041, "c": 5.356}, "sites": [["Np", "2a", 0, 0, 0], ["Cl", "2b", 0, 0, 0.5], ["Cl", "8h", 0.0845, 0.2935, 0]], "relaxed_in": "r²SCAN+rVV10", "starting_structure": "a calculated one from the Alexandria database"}, "ground_state": {"method": "r²SCAN+rVV10", "program": "dft", "energy_above_hull_meV_per_atom": 36, "magnetic_order": "antiferromagnetic"}, "notes_on_the_results": {"notes": ["In 10²¹ V/m², Vzz comes out as +29.4 (asymmetry 0.28) at Np. That isn't given as a value, since the f shell may be partly filled, and this calculation can't be relied on for which of its orbitals are filled.", "By Löwdin's projections, Cl1's p orbital along the axis of Vzz holds 1.65 electrons, and the two across it 1.83 each on average; Cl2's p orbital along the axis of Vzz holds 1.63 electrons, and the two across it 1.78 each on average. These counts move charge from anions to cations, so they compare only between sites with like neighbours, and to about 0.03 electron. In our tests an imbalance of under 0.2 electron followed the gradient poorly.", "The remaining notes are on the crystal's structure and ground state.", "In its magnetic order, a distortion strains the crystal by up to 0.2%, which is averaged out in the structure that is given."]}, "run_times": {"this_property": ["r²SCAN+rVV10 single point with electric field gradients (12 atoms, 120 k-points, spin-polarised): 4.7 min on 16 vCPUs (Intel Xeon).", "r²SCAN+rVV10 single point (12 atoms, 120 k-points, spin-polarised): 7.6 min on 16 vCPUs (Intel Xeon).", "Together these used 3.3 vCPU-hours."]}}